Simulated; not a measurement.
{"formula": "YZrAs2", "space_group": "R-3m", "property": "surface energy and work function", "of": {"face": "(0 0 0 1)", "termination": "half a plane of Y, with As at 1.73 Å beneath it as cut"}, "method": {"name": "r²SCAN on a slab", "program": "dft", "known_error": "In our r²SCAN tests, work functions were 0.2 eV too low on average and up to 0.7 (37 faces of 16 crystals), and five elements' mean surface energies within 21% of measurement; compounds' are untested."}, "notes": ["The surface stress is rough: in our test on one face of a metal, it went from 0.8 to 1.9 N/m with the mesh and the thickness.", "The cut leaves half of one plane on each side, and a face that ends in a whole plane can have very different values.", "The cut breaks 22.1 Y–As (2.87 Å) bonds per nm², for the two new faces together.", "The slab is bare and stoichiometric. A learned potential (PET-OMat) chose its cut and starting positions, from which r²SCAN relaxed it. A reconstruction may have been missed, and no other thickness was tried."], "structure": {"cell": {"a": 3.961, "c": 19.627}, "sites": [["Y", "3a", 0, 0, 0], ["Zr", "3b", 0, 0, 0.5], ["As", "6c", 0, 0, 0.2454]], "relaxed_in": "r²SCAN", "starting_structure": "a calculated one from the Alexandria database", "slab": {"atoms": 16, "thickness_A": 13.1, "surface_cell": {"a": 3.96, "b": 6.86, "gamma": 90.0}}}, "values": {"surface_energy_J_per_m2": 1.72, "work_function_eV": 2.66, "tensile_surface_stress_averaged_over_directions_N_per_m": 0.6, "outer_atoms_move_out_from_slab_middle_A": {"Y": -0.35}}, "ground_state": {"method": "r²SCAN", "program": "dft", "energy_above_hull_meV_per_atom": 26, "magnetic_order": "none"}, "run_times": {"this_property": ["The learned potential PET-OMat, first guess at the structure, which DFT may not use (4 atoms): 8 s on 4 vCPUs (Intel Xeon).", "The learned potential PET-OMat, screening and relaxations of candidate slabs, 3 runs (at most 112 atoms): from 20 s (1 face) to 65 s (13 faces) on 16 vCPUs (AMD EPYC), summing to 2.1 min.", "r²SCAN relaxation in a fixed cell, 4 runs (cell with vacuum): from 22 s (16 atoms, 60 k-points, 5 steps) to 1.9 min (24 atoms, 50 k-points, 5 steps) on 16 vCPUs, summing to 5.3 min.", "r²SCAN single point, 6 runs: from 32 s (8 atoms, 1,120 k-points) to 1.8 min (40 atoms, 56 k-points, cell with vacuum) on 16 vCPUs (Intel Xeon), summing to 5.9 min.", "r²SCAN single point, 2 runs (4 atoms): 59 s (2,352 k-points) and 71 s (2,240 k-points) on 4 vCPUs (Intel Xeon).", "Together these used 3.7 vCPU-hours.", "These runs were for 4 cuts of its faces together."]}}